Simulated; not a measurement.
{"formula": "Ba4InReO8", "space_group": "Cmmm", "property": "Bader charges", "method": {"name": "r²SCAN, with Bader's analysis of the density", "program": "our DFT code", "known_error": "In our tests on over 100 crystals, our DFT code's and VASP's mean charges of an element differed by 0.01 e in the median, and by about 0.3 e at most, in perchlorates, where our DFT code's match a calculation with all the electrons."}, "notes": ["Sites are numbered by element in the order of the structure's list, and are given only where an element's atoms differ by 0.05 e or more.", "A Bader charge is not an oxidation state: in a salt it's usually smaller, and in an alloy it also counts how the atoms share the space.", "Our own script averages the atoms' charges, and gives any maximum of the density on a bond between two like atoms of a non-metal or metalloid to those atoms.", "The values leave out spin–orbit coupling.", "The remaining notes are on the crystal's structure and ground state.", "The magnetic orders were compared without spin–orbit coupling, which is strong on Re, and can change which is lowest.", "r²SCAN can choose the wrong magnetic order, or give one to a crystal that really has none."], "caution": "The crystal's structure or ground state is in some doubt; see the notes after the results.", "values": {"mean_charges_e": {"Ba": 1.55, "In": 1.93, "Re": 2.51, "O": -1.33}, "charges_of_unlike_sites_e": {"O1": -1.41, "O2": -1.31, "O3": -1.3}, "mean_basin_volumes_Å3": {"Ba": 23.8, "In": 11.1, "Re": 10.1, "O": 14.1}}, "structure": {"cell": {"a": 5.915, "b": 13.227, "c": 5.863}, "sites": [["Ba", "4i", 0, 0.3559, 0], ["Ba", "4j", 0, 0.1443, 0.5], ["In", "2a", 0, 0, 0], ["Re", "2c", 0.5, 0, 0.5], ["O", "4i", 0, 0.1609, 0], ["O", "4j", 0, 0.351, 0.5], ["O", "8o", 0.2576, 0, 0.2679]], "relaxed_in": "r²SCAN", "starting_structure": "a calculated one, made by putting other elements into a structure from the Materials Project or the Crystallography Open Database and relaxing it with the learned potential PET-OMat"}, "ground_state": {"method": "r²SCAN", "program": "our DFT code", "energy_above_hull_meV_per_atom": 0, "magnetic_order": "antiferromagnetic"}, "notes_on_the_results": {"notes": ["The remaining notes are on the crystal's structure and ground state.", "Without a U, the gap in r²SCAN of a compound with moments on an open d shell can be several times too narrow."]}, "run_times": {"this_property": ["Our DFT code, r²SCAN single point with Bader charges (28 atoms, 200 k-points, spin-polarised): 37 s on 16 vCPUs (AMD EPYC)."]}}